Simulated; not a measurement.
{"formula": "Rb2MnU3O12", "space_group": "R-3m", "property": "magnetic ground state among collinear orders", "method": {"name": "r²SCAN+U (U = 1.7 eV on Mn and 1 eV on uranium)", "program": "dft", "known_error": "On oxides and halides with a U in our tests, it told rightly whether a magnet has a net moment or is an antiferromagnet in 158 of 184, missed measured ordered moments by 0.3 μB on average, and gave an order to 10 of 11 that really have none."}, "notes": ["The moments are spins alone, and a site's is that within a sphere whose radius is about 0.4 of its atom's shortest bond.", "The values with spin–orbit coupling rest on a further run, with no atom moved and the spins started along c. All the others leave it out.", "In our tests on oxides, the gap in r²SCAN with a U missed measured ones by 0.5 eV on average, and was about as often too wide as too narrow.", "With spin–orbit coupling a gap in r²SCAN+U is usually too narrow, so it needn't be nearer the real one than the gap without."], "caution": "Some of these results are doubtful; see the notes after them.", "values": {"magnetic_order": "antiferromagnetic", "kind_of_order_is_decided_in_this_method": false, "net_moment_μB_per_formula_unit": 0.0, "site_moments_μB": {"Mn": [2.59, -2.59]}, "with_spin_orbit": {"sizes_of_spin_moments_μB": {"Mn": 2.59}}, "without_it_on_the_same_k_points": {"sizes_of_spin_moments_μB": {"Mn": 2.59}}, "list_of_orders": [{"order": "the ground state's order (spins opposed in 1/3 of the Mn–Mn pairs at 7.38 Å)", "energy_meV_per_magnetic_atom": -0.4}, {"order": "spins opposed in 2/3 of the Mn–Mn pairs at 7.38 Å", "energy_meV_per_magnetic_atom": -0.1}, {"order": "parallel spins", "energy_meV_per_magnetic_atom": 0}, {"order": "spins opposed in all of the Mn–Mn pairs at 7.38 Å", "energy_meV_per_magnetic_atom": 1.0}]}, "structure": {"cell": {"a": 7.826, "c": 17.489}, "sites": [["Rb", "6c", 0, 0, 0.3679], ["Mn", "3a", 0, 0, 0], ["U", "9d", 0.5, 0, 0.5], ["O", "18h", 0.1153, 0.8847, 0.9397], ["O", "18h", 0.128, 0.872, 0.1989]], "relaxed_in": "r²SCAN+U (U = 1.7 eV on Mn and 1 eV on uranium)", "starting_structure": "a calculated one from the Alexandria database"}, "ground_state": {"method": "r²SCAN+U", "program": "dft", "energy_above_hull_meV_per_atom": 45}, "notes_on_the_results": {"notes": ["By their coarse meshes of k-points, the list's energies can be several meV off.", "The magnetic order is undecided, since the lowest states are too close to rank with confidence. One of them has a net moment of 3.0 μB per formula unit, and the values are for another. Spins are opposed in 1/3 of the Mn–Mn pairs at 7.38 Å and in 2/3 at 7.83 Å. The spins form alternating (101) layers, 6.3 Å apart. With its spins parallel, the net moment is 3.00 μB per formula unit, which counts the spin outside the spheres too. The spins lie 7.4 Å or more apart and hardly couple, so they would be paramagnetic at all but the lowest temperatures.", "This is the lowest state found from five collinear starts. The list's distances and energies, per Mn, are from rougher runs with fewer k-points, on the structure relaxed from parallel spins. With the full k-points, and relaxed only where that promised a gain, this state lies 0.4 meV per Mn below parallel spins. Relaxing this order promised next to no gain, so its structure is the one to which the parallel start relaxed. In the rougher runs, an opposed order at +1.0 meV per Mn has a gap in r²SCAN+U that is 0.12 eV wider than parallel spins'. The list leaves out the state without moments, which lies at +3361.", "The ground state's band edges weren't searched for again with spin–orbit coupling, so its gap with that may be too wide."]}}